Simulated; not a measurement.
{"formula": "Ba2OF2", "space_group": "P4_2/mcm", "property": "orbital make-up of the electronic states", "method": {"name": "r²SCAN, with Löwdin's projections of the states", "program": "our DFT code", "known_error": "In our tests on 61 crystals, our DFT code and VASP agreed within 0.05 eV on a centre and 1 point on a share nine times in ten, but another choice of orbitals often changes a share by 10 to 60% of itself, and typically moves a centre by 0.1 eV, or by 0.3 for an early metal's d and 0.7 for a metal's p."}, "notes": ["Our DFT code projects the states on free atoms' orbitals, made orthogonal by Löwdin's method, and our own script averages over energy, so counts and shares are approximate.", "A shell's centre is the mean energy of the middle 80% of its filled states, over all its element's atoms, and its marks are the means around their 10% and 90% points. Its count includes its share of the bonds, so a formally empty shell has one too.", "What a shell has below the lowest energy that is counted, as in the 2s bands of N, O and F, is left out, so its count can be short.", "Energies are from the valence-band top, and states are counted down to −12 eV, or −17 for Ba 5p. A shell may have gaps between its marks, so its centre is a mean and needn't be a level. Weight in a distant band can pull a mark far out, and the centre too.", "The shares of the highest filled and the lowest empty state are means over any states that are degenerate with them. Those within 0.3 eV can differ, since a flatter band nearby can outweigh that state.", "The empty d shell of Ba is projected on for the shares, and not for the counts.", "The d shell of Ba is wide enough to take in part of the neighbours' states, so its weight in the filled states can be too high.", "These states are calculated without spin–orbit coupling, which would split Ba 5p.", "The remaining notes are on the crystal's structure and ground state.", "The gap in r²SCAN is typically 20 to 30% too narrow, by our tests."], "caution": "Some of these results are doubtful; see the notes after them.", "structure": {"cell": {"a": 6.295, "c": 6.29}, "sites": [["Ba", "4i", 0.2121, 0.2121, 0], ["O", "2b", 0, 0, 0.25], ["F", "4e", 0, 0.5, 0.25]], "relaxed_in": "r²SCAN", "starting_structure": "a calculated one from the Open Quantum Materials Database"}, "values": {"filled_shells": {"Ba 5p": {"electrons_per_atom": 5.9, "centre_eV": -10.4, "lower_mark_eV": -10.8, "upper_mark_eV": -9.2}, "O 2p": {"electrons_per_atom": 5.4, "centre_eV": -0.26, "lower_mark_eV": -1.9, "upper_mark_eV": -0.1}, "F 2p": {"electrons_per_atom": 5.8, "centre_eV": -3.02, "lower_mark_eV": -3.4, "upper_mark_eV": -2.6}}, "shares_within_0.3_eV_of_the_valence_band_top_percent": {"O 2p": 80, "Ba 5d": 11, "F 2p": 3, "the rest": 6}, "shares_within_0.3_eV_of_the_conduction_band_bottom_percent": {"Ba 5d": 16, "O 2p": 2, "the rest": 81}, "shares_of_the_highest_filled_state_percent": {"O 2p": 82, "Ba 5d": 9, "F 2p": 4, "the rest": 6}, "shares_of_the_lowest_empty_state_percent": {"Ba 5d": 13, "the rest": 87}}, "ground_state": {"method": "r²SCAN", "program": "our DFT code", "energy_above_hull_meV_per_atom": 100, "magnetic_order": "none"}, "notes_on_the_results": {"notes": ["The highest energy at which Ba 5p holds most of the states is −9.50 eV, and the next band begins 5.75 eV above that.", "The rest of the states lies in shells that aren't named, such as most elements' outer s, or in no orbital, as between the atoms. At the conduction-band bottom it is so large that the named shells are a poor description. Most metals' empty p shells aren't projected on, so their neighbours' counts and shares take in part of that weight.", "The remaining notes are on the crystal's structure and ground state.", "The crystal's relaxation began in space group P4_2/nmc with 20 atoms in the primitive cell, and ended within 0.03 Å of the higher symmetry of space group P4_2/mcm.", "Another structure of this formula, one from Alexandria in space group Ibam, lies 25 meV per atom below the crystal."]}, "run_times": {"this_property": ["Our DFT code, r²SCAN single point with density of states, 2 runs (10 atoms, 4×4×4 k-mesh, 9×9×9 k-mesh for the density of states): 9 to 12 s each on 16 vCPUs (AMD EPYC).", "Of these, the runs added for the analysis of the shells (methods run: r²SCAN) used 3.2 vCPU-minutes.", "Of these, the runs added for the analysis of the band edges (methods run: r²SCAN) used 2.4 vCPU-minutes.", "A calculation may also rest on runs that weren't added for it."]}}